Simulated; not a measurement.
{"formula": "Ta6WRh", "space_group": "I4/mmm", "property": "Bader charges", "method": {"name": "r²SCAN, with Bader's analysis of the density", "program": "our DFT code", "known_error": "In our tests on over 100 crystals, our DFT code's and VASP's mean charges of an element differed by 0.01 e in the median, and by about 0.3 e at most, in perchlorates, where our DFT code's match a calculation with all the electrons."}, "notes": ["Sites are numbered by element in the order of the structure's list, and are given only where an element's atoms differ by 0.05 e or more.", "A Bader charge is not an oxidation state: in a salt it's usually smaller, and in an alloy it also counts how the atoms share the space.", "Our own script averages the atoms' charges, and gives any maximum of the density on a bond between two like atoms of a non-metal or metalloid to those atoms.", "Electrons between the atoms, as in an electride, count as an atom's unless the density has a maximum there.", "The values leave out spin–orbit coupling."], "structure": {"cell": {"a": 4.558, "c": 13.188}, "sites": [["Ta", "4e", 0, 0, 0.2476], ["Ta", "8g", 0, 0.5, 0.1216], ["W", "2a", 0, 0, 0], ["Rh", "2b", 0, 0, 0.5]], "relaxed_in": "r²SCAN", "starting_structure": "a calculated one from the Alexandria database"}, "values": {"mean_charges_e": {"Ta": 0.35, "W": -0.77, "Rh": -1.34}, "charges_of_unlike_sites_e": {"Ta1": 0.06, "Ta2": 0.5}, "mean_basin_volumes_Å3": {"Ta": 16.4, "W": 19.3, "Rh": 19.1}}, "ground_state": {"method": "r²SCAN", "program": "our DFT code", "energy_above_hull_meV_per_atom": 15, "magnetic_order": "none"}, "run_times": {"this_property": ["Our DFT code, r²SCAN single point with Bader charges (8 atoms, 800 k-points): 50 s on 4 vCPUs (AMD EPYC)."]}}